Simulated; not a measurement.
{"formula": "Ba3Rh2In4", "space_group": "C2/m", "property": "Bader charges", "method": {"name": "r²SCAN, with Bader's analysis of the density", "program": "our DFT code", "known_error": "In our tests on over 100 crystals, our DFT code's and VASP's mean charges of an element differed by 0.01 e in the median, and by about 0.3 e at most, in perchlorates, where our DFT code's match a calculation with all the electrons."}, "notes": ["Sites are numbered by element in the order of the structure's list, and are given only where an element's atoms differ by 0.05 e or more.", "A Bader charge is not an oxidation state: in a salt it's usually smaller, and in an alloy it also counts how the atoms share the space.", "Our own script averages the atoms' charges, and gives any maximum of the density on a bond between two like atoms of a non-metal or metalloid to those atoms.", "Electrons between the atoms, as in an electride, count as an atom's unless the density has a maximum there."], "structure": {"cell": {"a": 12.065, "b": 4.989, "c": 8.974, "beta": 96.67}, "sites": [["Ba", "2a", 0, 0, 0], ["Ba", "4i", 0.3941, 0, 0.3076], ["Rh", "4i", 0.299, 0, 0.6124], ["In", "4i", 0.1188, 0, 0.4057], ["In", "4i", 0.2894, 0, 0.9044]], "relaxed_in": "r²SCAN", "starting_structure": "a calculated one from the Alexandria database"}, "values": {"mean_charges_e": {"Ba": 1.14, "Rh": -0.98, "In": -0.36}, "charges_of_unlike_sites_e": {"Ba1": 1.08, "Ba2": 1.17, "In1": -0.14, "In2": -0.58}, "mean_basin_volumes_Å3": {"Ba": 29.4, "Rh": 25.4, "In": 32.3}}, "ground_state": {"method": "r²SCAN", "program": "our DFT code", "energy_above_hull_meV_per_atom": 50, "magnetic_order": "none"}, "run_times": {"this_property": ["Our DFT code, r²SCAN single point with Bader charges (9 atoms, 360 k-points): 16 s on 16 vCPUs (AMD EPYC)."]}}